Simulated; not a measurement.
{"material": "amorphous SiO₂/largely crystalline HfO₂ with an oxide layer of 75% Ta and 25% Ca", "family": "dipole layers between amorphous silica and largely crystalline hafnia", "design": {"dopant": "Ca", "codopant": "Ta", "share": 75}, "added_cations_1e14_per_cm2": {"Ca": 1.81, "Ta": 5.44}, "method": "Learned potentials made this structure. NEP89 quenched the two films, and PET-MAD relaxed them, and then, with every mass set to 25 u, melted the middle of the stack at 5000 K, held it at 3200 K for 4.5 ps, cooled it to 1400 K in 9 ps and then to 100 K, and relaxed it. r²SCAN at 500 eV (PAW, Γ point, dipole correction) then relaxed it for up to 12 steps, towards 0.12 eV/Å. Atoms tagged 0 stayed where the potentials put them, and those tagged 2 moved as one body. The undoped stacks' and crystalline oxides' values were calculated beforehand in the DFT code, with the same PAW files. A threshold shift is the vacuum step of a blank, which is the same stack with a layer of HfO₂, less this stack's.", "check_against_measurements": "This method missed its check: for six elements, differences between mean shifts were 0.32 V off, where 0.25 was allowed and predicting no change gives 0.44. That supports a large change's direction, and not its size. The other quantities are unchecked. No measured shift was compared for Ca.", "limits": "There is no silicon channel, gate metal or fixed charge, and the layer was put at the interface by hand. The potentials have no explicit long-range electrostatics. PET-MAD's energies favour large dipoles more than r²SCAN's do, so it probably exaggerates differences between layers. The slab's free faces can set its gap. The melt's height is fixed by an assumed volume for each oxide, which the added thickness mostly repeats.", "note": "This is one small glass. Its step scatters from glass to glass by 0.6 to 1.2 V, depending on the layer, so only the mean of many is a prediction. A state's shares are as the DFT code divides it among the atoms, and another division would give other shares.", "zero_of_the_shifts": "The blank only adds HfO₂ to HfO₂, which should shift nothing, yet its vacuum step lies 0.26 ± 0.05 V from that of the stack with no layer, for an unknown cause. So the zero of these shifts is unsure by about that much, and those from the blank were mostly more negative than the measured ones.", "threshold_shift_of_all_cells_V": {"mean": -0.268, "standard_error": 0.07, "cells": 128, "mean_from_the_stack_with_no_layer": -0.003}, "r2SCAN": {"vacuum_step_hafnia_less_silica_eV": -0.368, "slab_gap_eV": 3.552, "highest_filled_state_shares": {"Si": 0.0, "O": 0.95, "Hf": 0.05, "Ca": 0.0, "Ta": 0.0}, "lowest_empty_state_shares": {"Si": 0.0, "O": 0.36, "Hf": 0.09, "Ca": 0.0, "Ta": 0.55}, "threshold_shift_V": -1.037, "largest_force_left_eV_per_angstrom": 0.47, "dopants": {"Ca": {"effective_coordination_number": 4.35, "oxygen_bond_angstrom": 2.33, "share_of_its_oxygens_on_Si": 0.2, "share_of_its_oxygens_on_Hf": 0.4}, "Ta": {"effective_coordination_number": 4.64, "oxygen_bond_angstrom": 1.916, "share_of_its_oxygens_on_Si": 0.08, "share_of_its_oxygens_on_Hf": 0.58}}, "Si_O_Si_bridges": 46, "oxygens_on_one_Si": 4, "O_O_bonds": 0}, "structure_from_the_learned_potentials": {"cell_angstrom": [10.5, 10.5, 29.0], "elements": "Si O Si O O Si Si O Si O O O O Si O Si O O O O Si O Si O O Si Si Si O O O O Si O O Si O O O Si O O O Si O Si O O O O O O O Si Si O O O O O O O Si Si Si O Si O O Si O O O Hf O O O Hf Hf O Hf O O O O O O O O O O Hf O O O Hf O O O Hf O O O O O Hf O O O Hf O Hf O Hf Hf O Hf O O O O O Hf Hf O Hf Hf O O O Hf O Hf Hf O O Hf O O O Hf O Hf Hf O O Ca Ta O Ta O O O O O Ta Ta O Ta Ta O O O O O O O Ca O", "tags": "0000110001101111111110100001111010101101010011010100110011100000000011001221112122121221222111111121221122212212212212111222111122122112212221111111111111111111111111111", "positions_angstrom": [[4.75, 7.036, 8.405], [2.42, 5.132, 5.659], [0.911, 1.338, 5.924], [9.968, 1.146, 5.155], [8.421, 0.692, 11.778], [7.391, 5.693, 9.074], [4.015, 5.354, 6.037], [6.361, 6.863, 8.615], [9.177, 10.267, 5.588], [10.147, 8.175, 9.454], [5.794, 0.578, 11.614], [8.077, 5.046, 7.758], [2.099, 3.877, 12.311], [4.345, 0.726, 10.814], [6.54, 4.718, 10.061], [0.742, 8.383, 12.232], [3.147, 4.416, 9.999], [10.027, 7.308, 11.904], [4.56, 0.794, 9.211], [2.135, 8.845, 9.059], [1.752, 4.675, 9.189], [4.184, 5.686, 7.646], [3.029, 8.509, 10.356], [8.884, 2.545, 7.87], [4.571, 6.675, 5.249], [6.017, 2.934, 6.012], [1.333, 4.062, 6.253], [7.132, 1.436, 11.137], [2.035, 7.827, 11.416], [7.431, 10.144, 14.625], [3.602, 9.833, 11.105], [9.097, 10.41, 7.228], [0.569, 3.644, 11.749], [2.568, 8.235, 5.268], [3.641, 2.08, 11.29], [8.727, 3.839, 6.896], [0.27, 9.887, 11.775], [7.054, 1.341, 9.517], [7.56, 3.459, 5.807], [9.071, 7.618, 10.548], [10.188, 4.301, 6.259], [7.077, 2.901, 11.781], [1.618, 2.688, 5.418], [0.97, 7.788, 8.621], [1.442, 6.248, 8.875], [9.987, 0.708, 11.265], [4.386, 8.223, 7.345], [0.208, 2.043, 11.852], [6.209, 0.022, 7.264], [9.889, 0.78, 9.66], [0.701, 8.116, 7.086], [10.209, 9.089, 5.068], [0.586, 4.068, 10.165], [3.467, 3.707, 11.434], [6.171, 10.5, 5.634], [0.667, 1.459, 7.524], [8.629, 6.179, 9.97], [4.854, 4.32, 12.03], [4.179, 7.469, 9.87], [5.818, 1.536, 5.172], [7.659, 10.104, 5.058], [1.819, 3.884, 7.774], [4.148, 8.184, 5.722], [5.887, 1.155, 8.373], [1.2, 8.951, 5.782], [4.926, 4.071, 5.619], [9.696, 1.158, 8.114], [5.078, 9.391, 5.132], [7.33, 5.422, 12.609], [6.458, 4.406, 11.658], [1.77, 10.483, 5.794], [5.759, 2.565, 7.582], [3.362, 6.17, 14.726], [4.282, 2.457, 23.518], [0.281, 9.461, 21.93], [1.446, 4.25, 20.273], [1.573, 7.3, 19.921], [5.232, 9.438, 19.879], [6.948, 7.707, 22.415], [3.987, 2.175, 18.167], [4.284, 5.956, 23.517], [3.138, 0.708, 23.94], [9.325, 4.243, 19.989], [5.581, 7.705, 23.887], [0.188, 5.677, 14.922], [0.284, 5.959, 21.929], [5.532, 9.46, 21.931], [6.68, 9.528, 18.408], [0.329, 4.207, 23.884], [8.058, 2.457, 22.126], [8.06, 5.957, 22.124], [10.013, 4.403, 16.461], [8.867, 5.667, 17.697], [6.587, 4.107, 20.325], [0.907, 5.149, 17.867], [2.84, 7.671, 18.385], [4.158, 3.97, 19.946], [6.635, 0.808, 20.244], [8.388, 4.207, 23.937], [0.075, 5.98, 19.683], [5.529, 2.458, 21.931], [3.14, 7.708, 23.939], [9.226, 1.077, 19.673], [6.661, 7.635, 20.211], [0.278, 2.456, 21.927], [9.533, 2.456, 23.514], [3.137, 4.208, 23.942], [0.336, 2.718, 15.581], [5.579, 4.206, 23.887], [9.536, 9.456, 23.518], [3.526, 9.553, 18.628], [9.533, 5.956, 23.514], [0.332, 0.708, 23.886], [7.819, 4.197, 18.66], [1.697, 4.207, 22.414], [2.81, 9.458, 22.127], [2.547, 0.783, 18.792], [5.532, 5.957, 21.93], [6.438, 5.806, 18.301], [4.226, 7.66, 20.048], [1.331, 2.466, 18.351], [8.39, 0.709, 23.942], [4.284, 9.457, 23.516], [6.947, 0.707, 22.416], [6.548, 2.48, 18.35], [7.689, 7.518, 18.425], [5.146, 5.887, 19.878], [4.663, 7.884, 16.967], [2.807, 2.458, 22.129], [2.811, 5.956, 22.127], [2.609, 4.056, 18.454], [5.58, 0.709, 23.889], [1.696, 0.706, 22.412], [1.728, 6.969, 15.068], [1.674, 0.343, 16.958], [8.059, 9.458, 22.133], [1.698, 7.707, 22.413], [1.394, 0.873, 20.33], [8.39, 7.704, 23.941], [0.331, 7.708, 23.885], [6.946, 4.207, 22.413], [8.402, 4.739, 15.103], [7.867, 0.822, 18.398], [0.042, 2.517, 19.888], [10.339, 10.387, 14.706], [8.903, 10.235, 17.029], [4.826, 5.471, 16.065], [4.21, 2.191, 16.05], [1.168, 8.329, 13.758], [8.825, 9.314, 15.366], [2.88, 1.53, 14.745], [7.863, 8.524, 10.955], [9.322, 7.509, 19.435], [5.292, 8.581, 14.35], [3.15, 3.766, 16.499], [5.687, 9.083, 16.02], [1.139, 1.094, 15.393], [8.812, 7.626, 14.257], [5.298, 2.369, 19.867], [8.978, 5.738, 13.696], [5.495, 3.219, 15.414], [7.451, 8.139, 16.416], [5.063, 0.4, 16.285], [1.655, 7.814, 16.824], [3.692, 5.815, 18.302], [10.0, 4.516, 12.582], [4.176, 0.832, 20.215], [6.72, 9.105, 12.67], [8.986, 2.937, 17.6]]}, "structure_after_r2SCAN": {"cell_angstrom": [10.5, 10.5, 29.0], "elements": "Si O Si O O Si Si O Si O O O O Si O Si O O O O Si O Si O O Si Si Si O O O O Si O O Si O O O Si O O O Si O Si O O O O O O O Si Si O O O O O O O Si Si Si O Si O O Si O O O Hf O O O Hf Hf O Hf O O O O O O O O O O Hf O O O Hf O O O Hf O O O O O Hf O O O Hf O Hf O Hf Hf O Hf O O O O O Hf Hf O Hf Hf O O O Hf O Hf Hf O O Hf O O O Hf O Hf Hf O O Ca Ta O Ta O O O O O Ta Ta O Ta Ta O O O O O O O Ca O", "tags": "0000110001101111111110100001111010101101010011010100110011100000000011001221112122121221222111111121221122212212212212111222111122122112212221111111111111111111111111111", "positions_angstrom": [[4.75, 7.036, 8.405], [2.42, 5.132, 5.659], [0.911, 1.338, 5.924], [9.968, 1.146, 5.155], [8.449, 0.694, 11.751], [7.374, 5.672, 9.08], [4.015, 5.354, 6.037], [6.361, 6.863, 8.615], [9.177, 10.267, 5.588], [10.12, 8.116, 9.446], [5.771, 0.483, 11.578], [8.077, 5.046, 7.758], [2.006, 3.833, 12.247], [4.331, 0.694, 10.792], [6.457, 4.681, 9.997], [0.734, 8.369, 12.304], [3.119, 4.374, 9.973], [10.043, 7.344, 11.902], [4.544, 0.797, 9.193], [2.122, 8.839, 9.096], [1.739, 4.676, 9.168], [4.184, 5.686, 7.646], [2.996, 8.462, 10.389], [8.884, 2.545, 7.87], [4.571, 6.675, 5.249], [6.017, 2.934, 6.012], [1.333, 4.062, 6.253], [7.114, 1.327, 11.13], [2.046, 7.816, 11.498], [6.758, 9.171, 14.339], [3.654, 9.763, 11.101], [9.097, 10.41, 7.228], [0.522, 3.547, 11.63], [2.568, 8.235, 5.268], [3.572, 2.012, 11.271], [8.727, 3.839, 6.896], [0.326, 9.892, 11.832], [7.065, 1.265, 9.5], [7.56, 3.459, 5.807], [9.051, 7.594, 10.59], [10.188, 4.301, 6.259], [6.959, 2.816, 11.699], [1.618, 2.688, 5.418], [0.97, 7.788, 8.621], [1.481, 6.259, 8.869], [9.988, 0.643, 11.229], [4.386, 8.223, 7.345], [0.258, 1.96, 11.746], [6.209, 0.022, 7.264], [9.901, 0.683, 9.626], [0.701, 8.116, 7.086], [10.209, 9.089, 5.068], [0.544, 4.05, 10.077], [3.375, 3.636, 11.4], [6.171, 10.5, 5.634], [0.667, 1.459, 7.524], [8.582, 6.148, 10.018], [4.744, 4.25, 11.998], [4.181, 7.45, 9.889], [5.818, 1.536, 5.172], [7.659, 10.104, 5.058], [1.819, 3.884, 7.774], [4.148, 8.184, 5.722], [5.887, 1.155, 8.373], [1.2, 8.951, 5.782], [4.926, 4.071, 5.619], [9.696, 1.158, 8.114], [5.078, 9.391, 5.132], [7.114, 5.293, 12.57], [6.319, 4.299, 11.572], [1.77, 10.483, 5.794], [5.759, 2.565, 7.582], [2.473, 5.598, 14.628], [3.587, 1.405, 23.198], [-0.414, 8.409, 21.61], [0.775, 3.186, 19.973], [0.868, 6.296, 19.708], [4.572, 8.412, 19.553], [6.253, 6.655, 22.096], [3.347, 1.187, 17.858], [3.589, 4.904, 23.197], [2.444, -0.344, 23.62], [8.645, 3.214, 19.654], [4.886, 6.654, 23.568], [-0.231, 4.761, 14.932], [-0.411, 4.907, 21.61], [4.837, 8.408, 21.612], [6.043, 8.476, 18.103], [-0.366, 3.155, 23.565], [7.363, 1.405, 21.807], [7.365, 4.905, 21.805], [9.487, 3.28, 16.211], [8.112, 4.526, 17.191], [5.916, 3.075, 19.984], [0.231, 4.141, 17.652], [2.116, 6.663, 18.194], [3.479, 2.957, 19.647], [5.934, -0.25, 19.93], [7.693, 3.155, 23.618], [-0.602, 4.923, 19.447], [4.834, 1.406, 21.611], [2.445, 6.656, 23.619], [8.533, 0.02, 19.478], [5.972, 6.568, 19.848], [-0.416, 1.404, 21.607], [8.838, 1.404, 23.195], [2.442, 3.156, 23.623], [-0.101, 1.659, 15.241], [4.884, 3.154, 23.568], [8.841, 8.404, 23.198], [2.866, 8.524, 18.314], [8.838, 4.904, 23.195], [-0.363, -0.344, 23.567], [7.164, 3.151, 18.302], [1.002, 3.155, 22.094], [2.115, 8.406, 21.808], [1.911, -0.228, 18.442], [4.837, 4.905, 21.61], [5.725, 4.762, 17.941], [3.538, 6.643, 19.779], [0.686, 1.447, 18.016], [7.695, -0.343, 23.622], [3.589, 8.406, 23.197], [6.252, -0.345, 22.097], [5.902, 1.429, 18.042], [6.963, 6.45, 17.996], [4.487, 4.882, 19.563], [4.082, 6.948, 16.562], [2.112, 1.406, 21.809], [2.116, 4.904, 21.808], [1.958, 3.043, 18.171], [4.885, -0.343, 23.569], [1.001, -0.345, 22.093], [0.893, 6.488, 14.898], [1.191, -0.595, 16.5], [7.364, 8.406, 21.814], [1.004, 6.655, 22.094], [0.738, -0.157, 19.976], [7.695, 6.652, 23.622], [-0.364, 6.657, 23.566], [6.251, 3.155, 22.094], [8.034, 3.636, 14.69], [7.208, -0.224, 18.175], [-0.629, 1.462, 19.55], [9.509, 9.645, 14.376], [8.326, 9.222, 16.852], [4.002, 4.613, 15.758], [3.618, 1.266, 15.73], [1.095, 8.345, 13.871], [8.222, 8.499, 15.157], [2.407, 0.664, 14.335], [7.804, 8.473, 10.984], [8.594, 6.338, 19.0], [4.623, 7.747, 13.858], [2.518, 2.811, 16.207], [5.052, 8.148, 15.554], [0.659, 0.042, 14.896], [8.956, 6.827, 14.386], [4.627, 1.358, 19.55], [8.704, 4.998, 13.706], [4.89, 2.335, 15.128], [6.805, 7.141, 15.977], [4.46, -0.547, 15.948], [0.844, 7.03, 16.724], [2.992, 4.842, 18.006], [9.824, 4.335, 12.353], [3.496, -0.185, 19.89], [6.016, 8.604, 12.247], [8.411, 1.833, 17.368]]}, "run_times": ["melt and quench of 2 cells with the learned potential PET-MAD, 64 runs (169 atoms): 2,121 to 4,996 s each on 4 vCPUs (AMD EPYC, Intel Xeon).", "r²SCAN relaxation, 128 runs (169 atoms): 104 to 1,045 s each on 16 vCPUs (AMD EPYC, Intel Xeon).", "HSE06 single point, 4 runs (169 atoms): 406 to 755 s each on 16 vCPUs (AMD EPYC)."]}